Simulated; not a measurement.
{"formula": "Sr3O(CO4)", "space_group": "I4/mcm", "property": "point defect", "of": {"defect": "Sr vacancy", "site": ["Sr", "8h", 0.1814, 0.6814, 0]}, "method": {"name": "r²SCAN supercell at one k-point, searched from several starting structures in PBEsol, corrected for its size, and set against HSE06's band edges", "program": "VASP 6.6.1, with our DFT code for the band edges and the permittivity, and pydefect 0.10.1 for the correction", "known_error": "This sort of defect wasn't checked systematically, but donors' levels deeper than 0.1 eV were 0.4 eV from measured ones on average, and anion vacancies' 0.6 eV, and localised holes were up to 0.8 eV too deep; formation energies were 0.5 eV off for Schottky and Frenkel pairs, nearly all in halides, and a like calculation of neutral oxygen vacancies was 0.8 eV off."}, "notes": ["At a charge of 0 or above, the vacancy's holes can bond the anions around it in many ways. So further starting structures brought those anions together, or moved one towards the empty site. The most promising new structures, if any, were also relaxed in r²SCAN, and count where it finds them clearly lower. A still lower one isn't ruled out.", "The remaining notes are on the crystal's structure and ground state.", "The gap in r²SCAN is typically 20 to 30% too narrow, by our tests."], "caution": "Some of these results are doubtful; see the notes after them.", "values": {"host_band_gap_eV": 6.58, "stable_charges": [2, 1, -1, -2], "further_charges_may_be_stable": true, "transition_levels": [{"charges": "+2/+1", "above_valence_band_eV": 0.79, "below_conduction_band_eV": 5.79}, {"charges": "+1/-1", "above_valence_band_eV": null, "below_conduction_band_eV": null}, {"charges": "-1/-2", "above_valence_band_eV": 1.26, "below_conduction_band_eV": 5.32, "kind": "hole localised at the defect"}], "formation_energy_with_fermi_level_at_valence_band_top_eV": {"+2": 1.22, "+1": 2.01, "0": 2.84, "-1": 3.65, "-2": 4.91}, "formation_energy_with_fermi_level_in_mid_gap_eV": -1.67, "growth_for_these_energies": {"favours_the_defect": "most", "chemical_potentials_from_elements_at_0_K_eV": {"Sr": -4.85}, "in_equilibrium_with": ["the phases into which the crystal would decompose, in its place", "O₂ gas at 1000 K and 1 bar", "solid SrO from the Materials Project"]}, "opposite_growth": {"chemical_potentials_from_elements_at_0_K_eV": {"Sr": -2.77}, "in_equilibrium_with": ["the phases into which the crystal would decompose, in its place", "elemental C", "solid SrO from the Materials Project", "solid SrCO₃ from the Materials Project"], "adds_to_formation_energy_eV": 2.08}, "unpaired_electrons": {"+2": 0, "+1": 1, "-1": 1, "-2": 0}, "capture_of_a_carrier": {"charge_before": -1, "captures": "electron", "zero_phonon_line_eV": 5.32, "relaxation_energy_eV": 0.96, "mean_phonon_energy_meV": 50, "huang_rhys_factor": 19.0, "classical_barrier_to_nonradiative_capture_eV": 4.99, "emission_peak_if_radiative_eV": 4.37, "emission_width_at_300_K_eV": 0.6}}, "structure": {"cell": {"a": 6.816, "c": 10.023}, "sites": [["Sr", "4a", 0, 0, 0.25], ["Sr", "8h", 0.1814, 0.6814, 0], ["C", "4b", 0, 0.5, 0.25], ["O", "4c", 0, 0, 0], ["O", "16l", 0.1182, 0.6182, 0.3328]], "relaxed_in": "r²SCAN", "starting_structure": "a guess, made by putting other elements into a known structure and scaling its cell"}, "ground_state": {"method": "r²SCAN", "program": "our DFT code", "energy_above_hull_meV_per_atom": 71, "magnetic_order": "none"}, "notes_on_the_results": {"notes": ["Charges from +2 to −2 were calculated, in a supercell of 72 atoms whose images lie 9.6 Å apart. There, at one mean-value k-point, away from Γ, VASP relaxed 35 defect structures with PBEsol, and then, with r²SCAN, the best at each charge that the defect held. A relaxation stops, often at its first step in the second functional, once it is predicted to gain under 4 meV more in the first or 8 meV in the second, and that gain is counted. One that runs out of steps may have up to 50 meV left. The size correction (after Kumagai and Oba) uses a static permittivity of 13.6 to 17.1 by axis. Of two sites it is on the one that is lowest at a charge of −2, by 0.00 eV in PBEsol. Its other charges were started only there, and on another site its levels may differ.", "Aligned by the mean electrostatic potential, HSE06's valence-band top lies 0.80 eV below r²SCAN's, and its conduction-band bottom 0.37 eV above r²SCAN's, whose gap is 5.41 eV with the supercell's settings. Unless it is said below, a deep level stays put while those edges move, so its depth changes by that edge's shift.", "The level (+1/−1) isn't settled, since if the localised hole comes out too deep, it comes out too near the valence band. The crossing (+1/−2) doesn't depend on that, and lies 0.96 eV above the valence-band top. At the level (−1/−2) the hole is localised on a single O (one with 5 Sr neighbours). Its energy is taken from the orbital that it empties, in the distorted cell with that orbital filled, since r²SCAN would spread it out, and moves with the valence-band top from r²SCAN to HSE06.", "At a charge of −2, its 8 nearest O (at first 2.50 to 2.68 Å away) move about 0.1 Å outwards. At a charge of +1, with one unpaired electron and 83% of the atoms' spin on two O, one O atom nearby moves 1.6 Å, and then has 1 O at 1.36 Å. At a charge of +2, one O atom nearby moves 2.0 Å towards the site, and then has 2 O at 1.44 to 1.50 Å. At a charge of −1 the defect has the localised hole. 79% of its orbital is on one O, with 6% on another O, 4.7 Å away. The first O's 5 bonds to Sr, of 2.40 to 2.46 Å, lengthen by 0.09 Å.", "These energies put the crystal 71 meV per atom above its competing phases of other formulas, so it is taken as level with them, which narrows the chemical potentials' range or fixes them.", "At a charge of −1 the defect can capture an electron from the conduction-band bottom, which frees 5.32 eV. The atoms then move, by 2.9 amu^½ Å in mass-weighted distance, and give 0.96 eV to phonons, so the emission peaks at 4.37 eV. Of that relaxation, 0.44 eV is the correction for the cell's size, mostly for the ions' polarisation beyond it. The motion and its forces are only those within the cell. By the forces that set off that motion, the phonons' mean energy is 50 meV, and so the Huang–Rhys factor is 19. That makes the band 0.52 eV wide at half its height in the cold, and 0.60 eV at 300 K. The two states' parabolas cross 5.0 eV up, which is the classical barrier to capture without light. Any error in HSE06's gap passes into these energies. Stiff modes rule the phonons' mean energy, so the Huang–Rhys factor is a lower bound. The electron is taken from its band's edge, though by this method it first traps itself in this crystal, by 0.38 eV, which would lower the zero-phonon line by as much. In our tests in GaN, this method's emission peaks were 0.15 to 0.9 eV too low.", "By this method a hole also traps itself in the perfect crystal, by 0.57 eV, so no more than the rest of its depth binds it to the defect.", "These numbers aren't settled, and are only for information. Counted from the valence-band top, the runs put the level (+1/−1) at 0.82 eV.", "O₂ is taken as no richer than at 1000 K and 1 bar, and all else is at 0 K. With the Fermi level less than 4.13 eV below the conduction-band bottom its energy is below zero, so it would form until it had pushed the Fermi level back. No growth is in equilibrium with so unstable a crystal. Its own atoms' chemical potentials are on average 0.07 eV higher than those that are used, and one element's may be many times that, which would shift the formation energies, but not the levels.", "The level (+2/+1) lies inside r²SCAN's own valence band, and would leave the gap if it moved with that edge to HSE06's. Only the nearest neighbours are listed, so longer bonds may be left out. HSE06 often makes so wide a gap too narrow, by a few tenths of an eV or, in the widest, by over 2 eV, so levels may lie further from one edge or both than is given, and one just inside the true gap may be missed. The edges' error also passes into the formation energies of charged states, and of those with a shallow or localised carrier."]}, "run_times": {"this_property": ["Our DFT code, r²SCAN single point (18 atoms, 75 k-points): 6 s on 4 vCPUs (Intel Xeon).", "Our DFT code, HSE06 single point with band energies (18 atoms, 3×3×3 k-mesh, bands at 2 k-points): 27 s on 16 vCPUs (AMD EPYC).", "Our DFT code, r²SCAN single point with band energies (18 atoms, 75 k-points, bands at 4 k-points): 13 s on 4 vCPUs (Intel Xeon).", "Our DFT code, r²SCAN DFPT Γ-point phonons, permittivity and Born charges with their ground state (18 atoms, 75 k-points, further k-points of its own for the field's response): 41 s on 16 vCPUs (Intel Xeon).", "pydefect, finite-size charge corrections, 36 runs: 2 to 5 s each on 4 vCPUs, summing to 91 s.", "Its runs, timed or not, include those on the perfect crystal, and any on an element, but not those behind its hull of competing phases."]}}